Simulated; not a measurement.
{"formula": "Y2PdPt", "space_group": "Pmc2_1", "property": "optical response and colour of a metal", "method": {"name": "r²SCAN", "program": "dft", "known_error": "In our tests on 21 metals, its reflectance near 633 nm missed the measured one by 4 percentage points in the median, but by 19 to 28 in copper, TiN and AuAl₂, and in an earlier test by 38 in VN."}, "notes": ["The spectrum is that of independent particles, without local fields or spin–orbit coupling. The free electrons' damping isn't calculated, but taken as 0.1 eV. The transitions between bands are smeared by 0.1 eV, and their lifetimes, which would smooth peaks and dips, are left out.", "A reflectance is a flat surface's at normal incidence, and the colour is that of its mirror reflection in daylight. They and ε are means over polarisations. The film is free-standing and has that mean ε, and the sunlight is AM1.5G. The sphere is far smaller than the wavelength, and a value for a range is a mean over photon energy.", "The lowest plasmon is taken as the first energy at which ε₁ rises through zero with an ε₂ under 2, or under 5 if that zero is sharp. The strongest peak of energy loss can lie far higher. Over 8 eV ε₁ often grazes zero, so the plasmon can be many eV wide, and another zero could have counted. Its energy hasn't been tested against measurement."], "structure": {"cell": {"a": 4.536, "b": 5.543, "c": 7.045}, "sites": [["Y", "2a", 0, 0.1041, 0], ["Y", "2b", 0.5, 0.3875, 0.3673], ["Pd", "2a", 0, 0.4067, 0.6436], ["Pt", "2b", 0.5, 0.1017, 0.7262]], "relaxed_in": "r²SCAN", "starting_structure": "a calculated one from the Open Quantum Materials Database"}, "values": {"unscreened_plasma_energy_of_free_electrons_eV": 3.68, "least_unscreened_plasma_energy_over_polarisations_eV": 3.01, "polarisation_of_plasmon_and_onset": "along a", "lowest_plasmon_eV": 11.39, "interband_onset_eV": null, "reflectance_percent": {"450 nm": 48, "550 nm": 44, "633 nm": 49, "650 nm": 50}, "permittivity_at_633_nm": {"ε1": -1.0, "ε2": 14}, "interband_ε2": {"0.5 eV": 43, "0.75 eV": 46, "1 eV": 38, "1.25 eV": 25, "1.5 eV": 17, "2 eV": 14, "3 eV": 11, "5 eV": 7.3}, "plasmonic_quality_−ε1/ε2_at_633_nm": 0.07, "colour_CIELAB": {"L*": 73, "a*": 4, "b*": -1, "C*": 4}, "sunlight_absorbed_by_an_opaque_piece_percent": 44, "daylight_through_a_10_nm_film_percent": 34, "width_of_hyperbolic_range_eV": 0.0, "absorption_of_a_small_sphere_in_water_um2_per_um3": {"400 to 700 nm": 19, "700 to 1350 nm": 6.8}, "mean_interband_ε2_from_800_to_2500_nm": 33}, "ground_state": {"method": "r²SCAN", "program": "dft", "energy_above_hull_meV_per_atom": 0, "magnetic_order": "none"}, "notes_on_the_results": {"notes": ["The free electrons' plasma energy is 3.68 eV (4.0 along a, 3.0 along b and 3.9 along c). The plasmon is given for light polarised along a, where the crystal conducts best. That polarisation's ε₁ first rises through zero at 2.05 eV, but with an ε₂ of 9.1 that is too damped to count as a plasmon. The lowest zero that is sharp, or has little loss, is the plasmon at 11.39 eV.", "For light polarised along a, the ε₂ of the transitions between bands is already over 1 at 0.3 eV, the lowest energy that is looked at, so no onset is given. A clear window, in which it stays under 1 just above the plasmon, is looked for only where the plasmon lies under 5 eV.", "At 633 nm, by axis, ε is −1.4 + 9.7i along a, 1.4 + 15i along b and −3.1 + 18i along c. Depending on the polarisation, it reflects 45% along a, 48% along b and 56% along c, a contrast of 11 points.", "The absorption of a small sphere of it in water has no strong, clear peak between 0.5 and 5 eV, but rises to 68 μm² per μm³ by 5 eV. The sphere's plasmon needs ε₁ near −3.5 and a small ε₂.", "From 1.77 eV to 3.74 eV, ε₁ is negative for one polarisation and positive for another, and that is the widest of several such stretches. But to count as hyperbolic it has to be larger in size than ε₂ in both, and no such range is 0.05 eV wide. Within that stretch it comes nearest at 2.19 eV, where ε is 2.1 + 9.1i along a, 2.4 + 14i along b and −3.2 + 14i along c."]}, "run_times": {"this_property": ["r²SCAN single point with independent-particle optics (8 atoms, 336 k-points, 168-point k-mesh for the optics, 151 bands, k·p interpolation between the k-points): 3.7 min on 4 vCPUs (AMD EPYC)."]}}